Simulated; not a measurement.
{"material": "amorphous As₂₄Sb₇Se₆₉", "nominal_atomic_percent": {"As": 24.0, "Sb": 7.0, "Se": 69.0}, "how_its_cells_were_made": "A learned potential (a NEP) cooled 6 melts of about 100 atoms (starting temperature 1200 K) at 0.7 K/ps, under 0.3 GPa, and another, PET-MAD, annealed them. VASP, in r²SCAN+rVV10 without spin, then relaxed each glass's atoms and volume at 0 K. The melts were cooled under a load, which was chosen to bring six trial glasses near their measured densities. So fast a quench leaves more disorder than a real glass has, and the composition may really crystallise or unmix.", "cell": "Number 5 of 6. One cell's values scatter about the glass's.", "atoms_in_the_cell": {"As": 23, "Sb": 7, "Se": 67}, "structure": {"method": "A learned potential's quench, last relaxed in r²SCAN+rVV10 by our DFT code.", "cubic_cell_side_angstrom": 14.273, "positions_angstrom": {"As": [[10.65, 10.5, 4.78], [9.03, 5.61, 2.03], [11.79, 12.61, 0.99], [10.95, 11.22, 8.22], [0.24, 12.77, 8.32], [7.94, 13.36, 4.68], [4.48, 2.93, 6.36], [13.93, 7.33, 10.7], [7.42, 3.77, 4.42], [1.01, 7.35, 1.1], [2.67, 4.68, 13.33], [7.87, 1.76, 13.53], [12.95, 9.68, 13.23], [1.36, 14.22, 5.11], [2.7, 4.85, 8.51], [4.57, 8.94, 6.77], [5.27, 12.96, 2.4], [5.76, 10.6, 10.68], [4.12, 2.39, 1.36], [13.26, 2.74, 5.75], [3.23, 12.62, 9.92], [4.06, 10.12, 0.99], [0.9, 11.32, 2.9]], "Sb": [[6.86, 13.77, 9.48], [5.48, 6.65, 1.68], [2.86, 8.43, 3.63], [6.4, 7.24, 9.34], [9.42, 3.08, 10.69], [4.61, 13.31, 6.32], [2.3, 13.54, 13.88]], "Se": [[11.89, 5.52, 0.99], [2.27, 11.47, 8.02], [0.92, 0.64, 7.38], [2.35, 5.89, 2.46], [3.61, 0.88, 4.64], [1.0, 13.42, 10.53], [4.57, 8.18, 13.97], [8.56, 2.68, 8.21], [7.71, 3.57, 2.02], [10.68, 13.61, 8.05], [5.13, 4.44, 4.6], [1.79, 2.4, 0.78], [9.33, 10.49, 13.35], [2.7, 11.19, 4.43], [11.11, 1.56, 5.65], [13.42, 12.32, 4.35], [1.77, 2.92, 9.86], [10.56, 8.3, 3.78], [0.03, 1.6, 3.94], [7.0, 2.17, 11.31], [1.84, 7.72, 11.71], [10.99, 7.51, 7.41], [2.85, 7.43, 6.01], [14.01, 4.18, 10.2], [7.2, 0.13, 2.6], [2.23, 3.76, 6.34], [6.08, 11.47, 8.42], [10.99, 0.47, 0.22], [7.7, 9.18, 10.65], [10.72, 8.63, 13.1], [4.27, 0.39, 8.99], [4.07, 8.46, 9.09], [12.46, 12.01, 13.03], [6.15, 11.32, 0.87], [12.91, 2.89, 11.81], [12.15, 9.09, 2.24], [13.92, 7.69, 3.06], [2.01, 2.51, 12.53], [11.56, 1.59, 10.44], [13.88, 5.86, 14.02], [13.66, 9.72, 10.93], [6.47, 12.69, 11.8], [9.67, 12.38, 9.88], [9.31, 6.18, 8.39], [3.34, 5.93, 11.36], [9.58, 3.43, 13.35], [12.93, 6.15, 7.4], [2.82, 11.09, 13.35], [0.24, 7.58, 8.36], [6.2, 11.71, 4.59], [10.18, 3.48, 6.74], [12.9, 10.46, 5.7], [9.79, 11.23, 1.25], [6.67, 7.74, 6.81], [4.98, 4.3, 8.56], [9.78, 5.67, 10.65], [5.46, 8.61, 3.42], [4.74, 0.28, 0.21], [8.26, 6.04, 4.29], [1.18, 13.54, 1.95], [7.86, 7.2, 0.73], [9.21, 14.04, 13.07], [9.24, 10.32, 6.76], [12.09, 3.63, 2.32], [12.71, 4.67, 4.41], [4.92, 3.99, 13.99], [6.85, 0.44, 6.38]]}}, "density": {"method": "The volume that VASP's r²SCAN+rVV10 gave after the learned potential's quench.", "known_error": "It was about 4% under the measured density in 32 chalcogenide glasses and films.", "g_per_cm3": 4.49}, "thermal_conductivity": {"method": "Calculated by the harmonic theory of Allen and Feldman, in r²SCAN+rVV10 without spin, by our plane-wave PAW DFT code. That relaxed the cell's atoms again at its volume, to 0.003 eV/Å, and found its force constants by perturbation theory, at 300 eV and Γ. They were interpolated to 4×4×4 wavevectors, with the long-ranged forces of the Born charges. A mode's diffusivity sums its couplings to the others by the heat flux, and we gave that sum's delta function a Gaussian's standard deviation of 0.37 meV, which is four spacings of the lower half of the modes. The modes have Bose–Einstein statistics, and the structure is frozen at every temperature. Anharmonicity, the long free paths of sound waves, any electrons' heat and a film's interfaces are left out.", "known_error": "It usually reads low, and it failed its check on changes. For about 35 chalcogenide glasses and films at room temperature, it gave a median of about 0.75 of the measured value, and 0.6 to 1.15 for eight in ten. Most bulk selenides read about 0.7, as did Ge₂Sb₂Te₅, the best-measured film, while one laboratory's films and two Te-rich glasses mostly read high. It followed the changes among bulk Ge–Ga–Se glasses, but among like tellurides it did worse than assuming none. Other temperatures are unchecked, and many such glasses soften or crystallise below 600 K.", "at_300_k_w_per_m_k": 0.135, "along_x_y_and_z_at_300_k_w_per_m_k": [0.126, 0.152, 0.127], "by_temperature_w_per_m_k": {"100 K": 0.123, "150 K": 0.13, "200 K": 0.132, "250 K": 0.134, "300 K": 0.135, "400 K": 0.136, "500 K": 0.136, "600 K": 0.136}}, "run_times": ["r²SCAN+rVV10 relaxation, perturbation theory with a field and Allen–Feldman sums in our DFT code (97 atoms): 1,237 s on 16 vCPUs (AMD EPYC)."]}